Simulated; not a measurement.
{"material": "AlN with La on 33.3% of the cation sites, as a (0001) film at -1% biaxial strain", "series": ["AlN with 16 X on cation sites, in a cell of 48 formula units, as a film at -1% strain: the element X changes", "AlN with n La on cation sites, in a cell of 48 formula units, as a film at -1% strain: the number n changes", "AlN with 16 La on cation sites, in a cell of 48 formula units, as a film: the strain changes"], "method": "Plane-wave PAW DFT in our DFT code, with static nuclei, in a neutral periodic cell of 48 formula units, Al32La16N48. Structures were searched with the learned potential PET-MAD, which also proposed the steps, and relaxed on r²SCAN+rVV10's forces at the k-point (¼, ¼, ¼). Values in r²SCAN, PBEsol and LDA are each relaxed again in that functional, on its own lattice, and HSE06's are single points on the r²SCAN+rVV10 structures. Energies, gaps and charges are taken on four k-points that include Γ, after a search for lower electronic states, which also tries spin in the main method, and in the others if the gap is narrow. A gap is between the last filled and the first empty level there, a defect's included. The smooth cutoff is centred at 570 eV, or 510 eV in HSE06. The film is a bulk cell with no surfaces, whose plane is held at this strain from the same composition's stress-free wurtzite phase (positive is tensile). Its height is free. The cations are in one fixed quasi-random arrangement. Coordinations are Hoppe's effective ones, with their weighted bond lengths. The layered structure is the wurtzite's own cell, relaxed with each column's mean buckling held at zero, so it needn't be a minimum. Two cells' levels are lined up by the mean electrostatic potential at their N atoms. There is no vibrational, surface or interface energy.", "known_errors": ["The checks against measurements give mean differences, for r²SCAN+rVV10 unless another method is named. Our marks were set beforehand. A value's is in brackets, and changes between compositions or stresses have to be within 50% of their size, with 80% going the right way.", "The lattice constant a, against AlScN and GaScN films: 0.8% off on 13 values (mark 1%); the changes are 31% off; 9 of 9 go the right way. This met our marks.", "The ratio c/a, against AlScN, AlBN, GaScN and ZnMgO films: 0.9% off on 20 values (mark 1.5%); the changes are 33% off; 12 of 12 go the right way. This met our marks.", "The HSE06 gap, against AlScN, AlBN, AlYN and ZnMgO films: 12% off on 13 values (mark 10%); the changes are 39% off; 7 of 8 go the right way. This missed our marks.", "The dopant's share past which rock salt is lower than wurtzite, against where it first appears in films: 33% off on 4 values (mark 25%). This missed our marks. It's 49% against 35 to 40% in AlScN, 37% against 58% in ZnMgO, and 19% against 30% in AlCrN.", "Other dopants weren't checked, nor the effects of vacancies or strain.", "VASP's r²SCAN+rVV10 differs by 1% on 7 energies (of 339 meV per formula unit on average).", "In undoped crystals, on 33 energies (of 350 meV per formula unit on average), the differences from the RPA are 3% for r²SCAN+rVV10, 5% for r²SCAN, 9% for PBEsol, 6% for LDA and 4% for HSE06.", "A doped cell's stress-free phases are searched twice, the second time harder. So a lower form may remain.", "Another quasi-random arrangement of the dopants changed 36 energies between phases by 5% on average, and 27 meV per formula unit at most."], "changes": {"from": "AlN with La on 33.3% of the cation sites, as a (0001) film at 0% biaxial strain", "the wurtzite phase's gap, in eV": {"r²SCAN+rVV10": 0.05, "r²SCAN": 0.04, "PBEsol": 0.04, "LDA": 0.05, "HSE06": 0.05, "methods_agree_on_the_sign": "yes"}, "the wurtzite phase's last filled and first empty levels, in eV": {"HSE06": [0.0, 0.05]}}, "phases": {"wurtzite": {"search": "PET-MAD relaxed 17 starts, of which 17 kept this phase, and r²SCAN+rVV10 refined 1.", "r²SCAN+rVV10": {"a_A": 3.344, "c_A": 5.447, "c_over_a": 1.629, "mean_u": 0.3793, "least_and_most_buckling_of_a_column_A": [0.22, 0.93], "volume_per_cation_site_A3": 26.37, "by_element": {"Al": {"coordination": 3.9, "bond_A": 1.924, "bader_charge_e": 2.47}, "La": {"coordination": 4.0, "bond_A": 2.367, "bader_charge_e": 1.79}, "N": {"coordination": 3.0, "bond_A": 1.948, "bader_charge_e": -2.24}}, "mean_stress_in_the_plane_GPa": -2.4}, "r²SCAN": {"a_A": 3.352, "c_A": 5.457}, "PBEsol": {"a_A": 3.343, "c_A": 5.436}, "LDA": {"a_A": 3.314, "c_A": 5.396}, "gap_eV": {"r²SCAN+rVV10": 2.19, "r²SCAN": 2.21, "PBEsol": 1.76, "LDA": 1.8, "HSE06": 2.95}}, "layered hexagonal (held flat)": {"not_found": "In r²SCAN+rVV10 it distorted past our own limit of 0.40 Å rms. It ended 0.81 Å rms from that lattice's sites. That end lies at +203.1 meV per formula unit from the wurtzite phase."}}, "r²SCAN+rVV10_structure_of_the_wurtzite_phase": {"cell_A": [[10.031, 0.0, 0.0], [0.0, 11.583, 0.0], [0.0, 0.0, 10.894]], "fractional_positions": {"Al": "0.9960 0.0254 0.9869; 0.1661 0.2425 0.9951; 0.9960 0.1521 0.2322; 0.9953 0.0207 0.4994; 0.1385 0.2630 0.5001; 0.9871 0.1715 0.7421; 0.1534 0.4112 0.7521; 0.9934 0.6811 0.2832; 0.1603 0.9362 0.2711; 0.9863 0.5021 0.5251; 0.9824 0.6691 0.7526; 0.1517 0.9202 0.7570; 0.3268 0.1694 0.2646; 0.5119 0.4051 0.2544; 0.5283 0.2511 0.4560; 0.3285 0.4917 0.0101; 0.4948 0.7398 0.9926; 0.5266 0.9220 0.2615; 0.5282 0.7504 0.5070; 0.5163 0.9013 0.7360; 0.8202 0.2443 0.9632; 0.6836 0.1496 0.2632; 0.6918 0.9920 0.4934; 0.8366 0.2486 0.5086; 0.6726 0.1526 0.7146; 0.8304 0.4137 0.7303; 0.6422 0.4980 0.9828; 0.8512 0.9225 0.2658; 0.6883 0.5061 0.5117; 0.8331 0.7523 0.5158; 0.6749 0.6686 0.7378; 0.8443 0.9246 0.7351", "La": "0.1495 0.4028 0.2491; 0.9723 0.4817 0.9890; 0.1172 0.7656 0.0190; 0.1614 0.7721 0.5086; 0.3385 0.9855 0.0135; 0.5151 0.2635 0.0301; 0.3643 0.0187 0.4904; 0.3224 0.1618 0.7377; 0.5264 0.3899 0.7462; 0.3488 0.6748 0.2397; 0.3427 0.4786 0.4973; 0.3429 0.6707 0.7655; 0.6661 0.0077 0.9944; 0.8206 0.3977 0.2688; 0.7940 0.7666 0.9944; 0.6807 0.6634 0.2552", "N": "0.0035 0.9979 0.1803; 0.1633 0.2107 0.1700; 0.9882 0.1786 0.4242; 0.1252 0.4201 0.4590; 0.0017 0.0128 0.6790; 0.1259 0.2616 0.6765; 0.9950 0.1829 0.9243; 0.1821 0.4004 0.9417; 0.9768 0.5399 0.2020; 0.1498 0.7726 0.2542; 0.9727 0.6557 0.4580; 0.1498 0.9637 0.4361; 0.9944 0.5020 0.7091; 0.1331 0.7606 0.7328; 0.9619 0.6610 0.9203; 0.1421 0.9491 0.9254; 0.3480 0.0027 0.2446; 0.5127 0.2336 0.2522; 0.3140 0.2256 0.4295; 0.5619 0.4150 0.4209; 0.3322 0.9542 0.7031; 0.5192 0.2126 0.6292; 0.3275 0.1736 0.9490; 0.4796 0.4347 0.9440; 0.3544 0.4649 0.1890; 0.5243 0.7931 0.1540; 0.3671 0.6811 0.4606; 0.5496 0.8979 0.4311; 0.3134 0.4759 0.7043; 0.5352 0.7541 0.6747; 0.3273 0.6587 0.9969; 0.5138 0.8782 0.9052; 0.6867 0.9969 0.2199; 0.8262 0.2158 0.1529; 0.6937 0.1586 0.4362; 0.8370 0.4121 0.4866; 0.6766 0.9922 0.6749; 0.8289 0.2449 0.6821; 0.6646 0.1769 0.8868; 0.7774 0.3987 0.9068; 0.6452 0.4749 0.1549; 0.8627 0.7726 0.2093; 0.6828 0.6645 0.4656; 0.8534 0.9166 0.4487; 0.6908 0.5160 0.6805; 0.8337 0.7588 0.6950; 0.6274 0.6465 0.9137; 0.8589 0.9437 0.9086"}}, "run_times": ["one phase's search with PET-MAD, and its r²SCAN+rVV10 relaxations in our DFT code (96 atoms): 301 s on 4 vCPUs (AMD EPYC).", "one phase's search with PET-MAD, and its r²SCAN+rVV10 relaxations in our DFT code (96 atoms): 223 s on 8 vCPUs (AMD EPYC).", "one phase's r²SCAN+rVV10 relaxations in our DFT code as a clamped film, with starts and steps from PET-MAD (96 atoms): 204 s on 8 vCPUs (Intel Xeon).", "relaxations in our DFT code, with steps from PET-MAD, with no result as it ran out of memory: 173 s on 8 vCPUs (Intel Xeon).", "one route's r²SCAN+rVV10 relaxations and elastic bands in our DFT code, with starts and steps from PET-MAD (96 atoms): 1,459 s on 16 vCPUs (Intel Xeon).", "r²SCAN+rVV10 single points in our DFT code, with a search for lower electronic states and Bader charges (96 atoms): 337 s on 8 vCPUs (Intel Xeon).", "the phases, bands and saddle relaxed again in r²SCAN, in our DFT code, with steps from PET-MAD (96 atoms): 148 s on 8 vCPUs (AMD EPYC).", "r²SCAN single points in our DFT code, with a search for lower electronic states (96 atoms): 72 s on 8 vCPUs (Intel Xeon).", "the phases, bands and saddle relaxed again in PBEsol, in our DFT code, with steps from PET-MAD (96 atoms): 489 s on 8 vCPUs (Intel Xeon).", "PBEsol single points in our DFT code, with a search for lower electronic states (96 atoms): 32 s on 8 vCPUs (Intel Xeon).", "the phases, bands and saddle relaxed again in LDA, in our DFT code, with steps from PET-MAD (96 atoms): 82 s on 8 vCPUs (AMD EPYC).", "LDA single points in our DFT code, with a search for lower electronic states (96 atoms): 21 s on 8 vCPUs (Intel Xeon).", "HSE06 single points in our DFT code, with a search for lower electronic states (96 atoms): 315 s on 16 vCPUs (Intel Xeon)."]}